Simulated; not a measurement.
{"material": "amorphous Si₅₄Mg₄₀B₆ oxide", "nominal_atomic_percent": {"B": 2.33, "Mg": 15.56, "O": 61.09, "Si": 21.01}, "how_its_cells_were_made": "The learned potential PET-MAD-S 1.6 cooled 6 melts of about 99 atoms (starting temperature 4100 to 4500 K) at 110 to 120 K/ps, with its pressure corrected to DFT's, to 45% of their starting temperature, and then to 300 K in a few ps. VASP, in r²SCAN+rVV10 without spin, then relaxed each glass's atoms and volume at 0 K. Springs kept the hot anions from pairing. So fast a quench leaves more disorder than a real glass has, and the composition may really crystallise or unmix.", "cell": "Number 4 of 6. One cell's values scatter about the glass's.", "atoms_in_the_cell": {"B": 2, "Mg": 15, "O": 60, "Si": 21}, "structure": {"method": "A learned potential's quench, last relaxed in r²SCAN+rVV10 by our DFT code.", "cubic_cell_side_angstrom": 10.677, "positions_angstrom": {"B": [[9.6, 6.96, 5.95], [0.18, 6.29, 2.0]], "Mg": [[4.46, 1.07, 10.47], [2.35, 5.63, 8.32], [2.44, 4.92, 0.43], [4.67, 7.54, 6.4], [1.49, 8.08, 5.19], [7.52, 7.38, 1.49], [4.63, 3.87, 2.07], [2.04, 2.52, 5.49], [10.22, 8.84, 8.11], [6.25, 10.1, 5.03], [1.54, 0.41, 8.02], [6.84, 8.85, 9.43], [6.43, 1.8, 7.01], [8.44, 4.93, 2.78], [6.81, 2.38, 3.61]], "O": [[3.25, 6.15, 6.57], [7.05, 0.43, 3.58], [6.42, 5.0, 9.54], [3.18, 8.82, 5.79], [2.72, 6.58, 4.08], [6.26, 5.78, 5.54], [5.2, 2.91, 0.37], [4.84, 0.08, 6.65], [3.93, 5.68, 1.73], [3.33, 4.3, 9.36], [1.57, 4.57, 5.24], [5.34, 2.79, 8.48], [3.03, 3.16, 7.0], [3.35, 9.31, 0.03], [10.16, 3.02, 9.16], [4.66, 10.65, 1.61], [8.72, 3.14, 3.65], [7.9, 5.38, 0.97], [2.57, 3.43, 1.74], [4.89, 2.16, 3.05], [1.01, 9.45, 9.22], [5.91, 8.51, 0.8], [5.48, 8.45, 7.94], [2.52, 0.98, 2.69], [8.36, 7.49, 5.82], [7.52, 0.2, 6.22], [4.12, 4.42, 4.67], [5.62, 10.66, 9.27], [0.58, 1.81, 1.09], [10.02, 7.39, 1.68], [3.02, 1.6, 9.16], [9.51, 0.78, 10.1], [8.98, 5.31, 9.06], [6.27, 3.02, 5.52], [10.41, 5.19, 2.53], [7.6, 2.76, 10.1], [2.62, 7.25, 9.21], [0.82, 2.53, 3.65], [7.61, 6.73, 3.38], [0.85, 5.19, 10.03], [10.29, 0.03, 7.2], [1.57, 6.54, 1.7], [10.66, 7.63, 6.5], [3.68, 8.24, 2.36], [0.08, 9.9, 1.29], [2.26, 0.66, 6.0], [8.87, 0.96, 1.85], [9.64, 0.8, 4.32], [9.75, 5.64, 5.49], [6.31, 4.31, 3.28], [8.88, 9.27, 2.98], [8.37, 9.51, 8.34], [10.36, 3.01, 5.78], [0.48, 4.84, 7.58], [3.21, 9.76, 8.26], [4.31, 10.6, 4.27], [5.98, 8.21, 5.01], [0.74, 8.65, 3.59], [8.25, 1.59, 7.98], [7.78, 7.35, 10.1]], "Si": [[3.0, 6.76, 2.45], [3.48, 10.38, 5.68], [8.58, 0.17, 3.24], [4.47, 9.04, 1.18], [7.79, 5.75, 10.1], [10.43, 4.62, 9.09], [2.97, 5.41, 5.2], [4.12, 0.8, 2.9], [4.83, 9.9, 8.1], [0.13, 4.56, 6.03], [10.37, 8.79, 2.44], [9.97, 2.39, 4.28], [8.87, 2.08, 9.39], [8.67, 0.08, 7.34], [10.14, 0.66, 0.9], [1.63, 2.26, 2.22], [2.47, 8.79, 9.42], [5.78, 4.38, 4.81], [6.12, 3.43, 9.84], [7.1, 7.07, 4.84], [3.58, 2.98, 8.48]]}}, "density": {"method": "The volume that VASP's r²SCAN+rVV10 gave after the learned potential's quench.", "known_error": "It was 4% from the measured density (root mean square) in 45 oxide glasses and dense films.", "g_per_cm3": 2.64}, "thermal_conductivity": {"method": "Calculated by the harmonic theory of Allen and Feldman, in r²SCAN+rVV10 without spin, by our plane-wave PAW DFT code. That relaxed the cell's atoms again at its volume, to 0.003 eV/Å, and found its force constants by perturbation theory, at 500 eV and Γ. They were interpolated to 4×4×4 wavevectors, with the long-ranged forces of the Born charges. A mode's diffusivity sums its couplings to the others by the heat flux, and we gave that sum's delta function a Gaussian's standard deviation of 1.4 meV, which is four spacings of the lower half of the modes. The modes have Bose–Einstein statistics, and the structure is frozen at every temperature. Anharmonicity, the long free paths of sound waves, any electrons' heat and a film's interfaces are left out.", "known_error": "It usually reads low, and it failed its check on films. For about 55 bulk oxide glasses at room temperature, it gave a median 0.8 of the measured value, and 0.65 to 1.1 for eight in ten. About a quarter of those were measured as diffusivities, which we multiplied by our own heat capacities. For 19 oxide and nitride films the median was 0.8 too, but that range was 0.5 to 1.6, and it predicted the changes between one laboratory's films no better than assuming none. In–Zn and In–Ga–Zn oxides read 0.45 to 0.75, and no oxide of Hf or Zr could be checked. Other temperatures are nearly unchecked, and the cold values can be much lower still, as Si₃N₄'s was at 100 K.", "at_300_k_w_per_m_k": 0.976, "along_x_y_and_z_at_300_k_w_per_m_k": [1.03, 1.03, 0.863], "by_temperature_w_per_m_k": {"100 K": 0.469, "150 K": 0.671, "200 K": 0.81, "250 K": 0.907, "300 K": 0.976, "400 K": 1.07, "500 K": 1.12, "600 K": 1.16}}, "dielectric_response": {"method": "Perturbation theory in r²SCAN+rVV10 by our DFT code, on a shifted 2×2×2 mesh, with the ions' part from the harmonic modes at Γ. One soft mode can dominate that part in a cell.", "known_error": "These weren't themselves checked against measurements. In 356 oxide cells both constants were a median 2% above those of a method in VASP, whose static constant erred by about 25% against measured oxides. That one was 1.6 to 1.8 times too high for five of nine films with much La or Zr, and only 0.4 to 0.6 of the four highest measured constants, those of Nb₂O₅, SrTa₂O₆, LaLuO₃ and a bismuth borate.", "electronic_dielectric_constant": 2.47, "static_dielectric_constant": 6.31, "mean_born_charges_e": {"B": 2.1, "Mg": 2.05, "O": -1.66, "Si": 3.08}}, "run_times": ["r²SCAN+rVV10 relaxation, perturbation theory with a field and Allen–Feldman sums in our DFT code (98 atoms): 463 s on 16 vCPUs (AMD EPYC)."]}